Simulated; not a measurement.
{"formula": "Cs2GeW3O12", "space_group": "C2", "property": "spin–orbit splittings at the band edges", "method": {"name": "r²SCAN with spin–orbit coupling", "program": "dft", "known_error": "In our tests on 11 semiconductors with no atom heavier than tellurium, r²SCAN's split-off energies were typically 5% under the measured ones (in Carrier and Wei, arXiv:cond-mat/0403409), while its gaps are usually too narrow, and its spin splittings have had only one test against measurement (Sakano et al., arXiv:1205.3005)."}, "notes": ["The bands, and so the gap, were made self-consistent with spin–orbit coupling, with no atom moved.", "Coordinates of k are in the reciprocal axes of the conventional cell.", "The remaining notes are on the crystal's structure and ground state.", "In a wide-gap oxide of Ti, V, Nb, Ta, Mo or W, the gap in r²SCAN is typically 0 to 15% below the measured edge of absorption, by our tests."], "values": {"r²SCAN_gap_without_the_coupling_eV": 3.16, "r²SCAN_gap_with_the_coupling_eV": 3.11, "valence_top_at": "zone-boundary point k = (1, 0, −0.5)", "conduction_bottom_at": "near k = (0.33, 0, 0.08)", "valence_spin_splitting_meV": 0, "valence_spin_splitting_coefficient_α_eV_Å": "under 0.05", "conduction_spin_splitting_meV": 180}, "structure": {"cell": {"a": 12.093, "b": 7.357, "c": 7.081, "beta": 122.8}, "sites": [["Cs", "4c", 0.1296, 0, 0.373], ["Ge", "2a", 0, 0.4742, 0], ["W", "2b", 0, 0.5122, 0.5], ["W", "4c", 0.2481, 0.2563, 0.9802], ["O", "4c", 0.0576, 0.4766, 0.3058], ["O", "4c", 0.1235, 0.6564, 0.0571], ["O", "4c", 0.1246, 0.2939, 0.0572], ["O", "4c", 0.1284, 0.6721, 0.6848], ["O", "4c", 0.1318, 0.3014, 0.6831], ["O", "4c", 0.1837, 0.9833, 0.9449]], "relaxed_in": "r²SCAN", "starting_structure": "a guess, made by putting other elements into another crystal's structure, and relaxing or resizing it with learned potentials"}, "ground_state": {"method": "r²SCAN", "program": "dft", "energy_above_hull_meV_per_atom": 0, "magnetic_order": "none"}, "notes_on_the_results": {"notes": ["Without the coupling, the valence edge at the zone-boundary point k = (1, 0, −0.5) has three levels within 87 meV. With it, the second pair of levels there lies 75 meV lower than the first, and the third 92 meV lower. The closest fit to one threefold level has a split-off energy of 19 meV. That doesn't count as a value, since unrelated levels can fit so small an energy by chance.", "Without the coupling, the conduction edge isn't a threefold level that lies clear of the other bands, so it gets no split-off energy.", "Spins at the valence edge: the band's two branches lie within 1 meV of each other. Near the zone-boundary point k = (1, 0, −0.5) they have no splitting that is linear in k, or one with a coefficient under 0.05 eV Å. The fit gives about 0.039, which is too small to be resolved here.", "Spins at the conduction edge: the band's two branches lie 183 meV apart, with their spins roughly along [1 0 −1]. The edge is a valley away from the k-points at which time reversal makes them meet, so it has no linear coefficient. Of such points the band comes nearest to the edge at the zone-boundary point k = (1, 0, 0), 30 meV higher, near which its branches part by 2αk, with α of 0.29 eV Å roughly along [1 0 2] and next to nothing across it."]}, "run_times": {"this_property": ["r²SCAN+SOC single point with band energies (18 atoms, 36 k-points, with a search for the band edges over many further k-points): 92 s on 16 vCPUs (Intel Xeon)."]}}